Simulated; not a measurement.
{"series": "CH3C(C)(CH3)NH2*, on the clean faces of conductors", "what_changes": "the face", "about": "These values are gathered from the members' own records, and the series may have further members that aren't given here. A pair of members is compared in the methods that have both. The methods disagree on it if two put it in opposite orders, each by more than any stated margin, and it's otherwise too close to tell if one is within that margin. Signs are counted likewise. A percentage is null where the mean size is within the margin. Agreement between methods doesn't show that they're right.", "quantities": [{"quantity": "the energy of 4 CH4(g) + NH3(g) → CH3C(C)(CH3)NH2* + 5.5 H2(g), in eV", "methods_and_checks": ["Plane-wave PAW DFT. rev-vdW-DF2 made the structures and vibrations, from starts that learned potentials proposed, and r²SCAN+rVV10, optB88-vdW and RPBE are single points on those structures. optB88-vdW is close kin to rev-vdW-DF2, so their agreement shows little, and RPBE has no dispersion, so it binds large fragments too weakly. A star marks what is adsorbed. Each fragment is alone in its cell on a clean face, where a film that grows is crowded and rough. Energies are electronic, with no zero-point energy unless they say so. Against 9 binding energies of H, O and small molecules on Ru, Rh and Ir, derived from measurements, the mean absolute error was 0.33 eV (29% of the mean size) in rev-vdW-DF2, 0.49 (43%) in r²SCAN+rVV10, 0.33 (29%) in optB88-vdW and 0.29 (25%) in RPBE. In rev-vdW-DF2, all of them were too strong. RPBE's error is mostly that of NH₃ and two alkanes, which it binds too weakly or not at all. In rev-vdW-DF2, 7 differences between them of over 0.2 eV (0.61 on average) were 25% off, and 100% had the right sign. So rev-vdW-DF2 missed our pass mark (0.2 eV and 25%, with differences under 50% off and 85% right in sign). Trends between faces are barely tested. No measured case had a halogen, a precursor or a large ligand, or was on Mo or a compound."], "members": [{"member": "Co(0001)", "rev-vdW-DF2": 2.68, "r²SCAN+rVV10": 3.37, "optB88-vdW": 2.69, "RPBE": 4.62}, {"member": "Ir(111)", "rev-vdW-DF2": 1.88, "r²SCAN+rVV10": 2.04, "optB88-vdW": 1.97, "RPBE": 3.82}, {"member": "Mo(110)", "rev-vdW-DF2": 1.64, "r²SCAN+rVV10": 1.89, "optB88-vdW": 1.66, "RPBE": 3.43}, {"member": "Ni(111)", "rev-vdW-DF2": 2.58, "r²SCAN+rVV10": 3.01, "optB88-vdW": 2.57, "RPBE": 4.48}, {"member": "Rh(111)", "rev-vdW-DF2": 2.14, "r²SCAN+rVV10": 2.34, "optB88-vdW": 2.19, "RPBE": 4.06}, {"member": "Ru(0001)", "rev-vdW-DF2": 1.82, "r²SCAN+rVV10": 2.04, "optB88-vdW": 1.87, "RPBE": 3.74}, {"member": "W(110)", "rev-vdW-DF2": 1.26, "r²SCAN+rVV10": 1.39, "optB88-vdW": 1.31, "RPBE": 3.02}], "agreement": {"margin": 0.05, "all methods but RPBE": {"on_each_member's_sign": {"agree": 7, "disagree": 0}, "on_each_pair's_order": {"agree": 20, "disagree": 0, "too_close_to_tell": 1}}, "all methods": {"on_each_member's_sign": {"agree": 7, "disagree": 0}, "on_each_pair's_order": {"agree": 20, "disagree": 0, "too_close_to_tell": 1}}, "r²SCAN+rVV10 against rev-vdW-DF2": {"on_each_member's_sign": {"agree": 7, "disagree": 0}, "on_each_pair's_order": {"agree": 20, "disagree": 0, "too_close_to_tell": 1}, "mean_difference": 0.297, "mean_absolute_difference_as_percent_of_the_mean_size": 14.9, "mean_absolute_difference_in_changes_between_members_as_percent_of_their_mean_size": 35.1}, "optB88-vdW against rev-vdW-DF2": {"on_each_member's_sign": {"agree": 7, "disagree": 0}, "on_each_pair's_order": {"agree": 21, "disagree": 0}, "mean_difference": 0.0371, "mean_absolute_difference_as_percent_of_the_mean_size": 2.0, "mean_absolute_difference_in_changes_between_members_as_percent_of_their_mean_size": 6.3}, "RPBE against rev-vdW-DF2": {"on_each_member's_sign": {"agree": 7, "disagree": 0}, "on_each_pair's_order": {"agree": 21, "disagree": 0}, "mean_difference": 1.88, "mean_absolute_difference_as_percent_of_the_mean_size": 94.1, "mean_absolute_difference_in_changes_between_members_as_percent_of_their_mean_size": 13.3}}}]}